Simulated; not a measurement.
{"formula": "Bi4Ge3O12", "space_group": "I-43d", "property": "relaxed structure and ground state", "method": {"name": "r²SCAN+rVV10", "program": "dft", "spin_orbit_shift_from": {"band gap": "r²SCAN+rVV10+SOC", "formation energy": "r²SCAN+rVV10+SOC"}, "in_general": "The crystal is relaxed with density functional theory in a plane-wave PAW code, using r²SCAN+rVV10, with spin. That is r²SCAN, a meta-GGA functional, with the nonlocal rVV10 term for dispersion forces. DFT starts from a learned potential's guess (PET-MAD or PET-OMat) where that lies near the starting structure, and from the starting structure too where the guess goes far. A few collinear magnetic orders are tried wherever a moment survives, and the relaxation keeps the starting symmetry unless such an order lowers it. All this is at 0 K, for perfectly ordered crystals, without zero-point energy, spin–orbit coupling or a Hubbard U.", "caveats": ["The edges weren't searched for, so the gap with spin–orbit coupling may be narrower."]}, "values": {"volume_Å3_per_atom": 15.09, "density_g_per_cm3": 7.22, "formation_energy_eV_per_atom": -1.651, "cohesive_energy_eV_per_atom": 4.63, "band_gap_eV": 4.16, "least_direct_gap_eV": 4.19, "formation_energy_with_spin_orbit_eV_per_atom": -1.549, "band_gap_with_spin_orbit_eV": 3.7, "magnetic_order": "none"}, "structure": {"cell": {"a": 10.467}, "sites": [["Bi", "16c", 0.0844, 0.0844, 0.0844], ["Ge", "12a", 0.375, 0, 0.25], ["O", "48e", 0.0382, 0.1245, 0.6793]], "relaxed_in": "r²SCAN+rVV10", "starting_structure": "a measured one from the Crystallography Open Database", "before_relaxation": {"space_group": "I-43d", "cell": {"a": 10.524}, "sites": [["Bi", "16c", 0.0875, 0.0875, 0.0875], ["Ge", "12a", 0.375, 0, 0.25], ["O", "48e", 0.0377, 0.1233, 0.6805]]}}, "measured": ["Measured at an unlisted temperature: a = 10.524 Å (Kristallografiya 35, 361, 1990; COD 1536787). The relaxed volume is 1.6% smaller. In the measured cell, the relaxed fractional coordinates put every atom within 0.06 Å of its measured place."], "notes_on_the_results": {"notes": ["Relaxed Bi₄Ge₃O₁₂: space group I-43d, 38 atoms in the primitive cell, 15.09 Å³ per atom, 7.22 g/cm³", "Neighbours: Bi has 6 O (3 at 2.18 and 3 at 2.57 Å). Ge has 4 O at 1.75 Å [GeO₄ tetrahedron, angles 106 to 118°]. O has 1 Ge at 1.75 Å and 2 Bi at 2.18 and 2.57 Å. The shortest Bi–Ge distance is 3.61 Å and Bi–Bi 3.89 Å.", "Formation energy: −1.651 eV per atom, from rhombohedral Bi (space group R-3m), Ge (space group Fd-3m) and O₂ molecules.", "Magnetism: no moments survive from a start with parallel spins.", "Band gap (r²SCAN+rVV10): 4.16 eV, indirect, from H to a point near k = (0.73, 0.07, 0). At their nearest, the two edges' k-points lie 0.16 Å⁻¹ apart. The least direct gap is 4.19 eV, at a point near k = (0.8, 0, 0). Here k is in the reciprocal axes of the conventional cell.", "Band gap in r²SCAN+rVV10, with spin–orbit coupling: 3.70 eV, against 4.16 eV without it. The edges weren't searched for, so the gap with it may be narrower. With it the least direct gap is 3.74 eV.", "In r²SCAN+rVV10 the coupling raises the formation energy by 0.102 eV per atom, to −1.549."]}, "run_times": {"this_calculation": ["The learned potential PET-MAD, first guess at the structure, which DFT may not use (38 atoms): 11 s on 4 vCPUs (AMD EPYC).", "r²SCAN+rVV10 single point, 2 runs (38 atoms): 10 s (4×4×4 k-mesh) and 26 s (3×3×3 k-mesh, spin-polarised) on 16 vCPUs (AMD EPYC).", "r²SCAN+rVV10 single point (38 atoms, 3×3×3 k-mesh): 48 s on 4 vCPUs (Intel Xeon).", "r²SCAN+rVV10 relaxation (38 atoms, 3×3×3 k-mesh, 6 steps): 1.9 min on 16 vCPUs (AMD EPYC).", "r²SCAN+rVV10 single point with band energies, 2 runs (38 atoms, 3×3×3 k-mesh): 23 s (bands at 11 k-points) and 30 s (bands at 23 k-points) on 16 vCPUs (AMD EPYC).", "r²SCAN+rVV10+SOC single point with band energies, 2 runs (38 atoms, 3×3×3 k-mesh, bands at 9 k-points): 2.2 to 5.5 min each on 16 vCPUs.", "Together these used 3.0 vCPU-hours."]}}